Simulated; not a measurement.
{"formula": "Fe3O4", "space_group": "Imma", "property": "relaxed structure and formation energy", "method": {"name": "r²SCAN+U (U = 2.5 eV on Fe)", "program": "dft", "known_error": "On oxides and halides with a U in our tests, it missed measured formation enthalpies by 0.03 eV per atom and volumes by 1% on average. Its competing phases and elements may have used one too. Put on one zero, their energies agreed within 0.13 meV per atom in nine of ten, but about one magnetic run in fifty ended in another state."}, "notes": ["A learned potential took the relaxation's first steps, and DFT finished it. No distortion of lower symmetry was looked for, except any that an order of spins or orbitals brings, so the crystal may be unstable against one.", "The hull is built from a list of measured and predicted phases of these elements, in the same method. Most of those were relaxed by a learned potential and then loosely by DFT, which in a few left the potential's cell as it was.", "The energies of the metals with a U, and of O₂, F₂ and Cl₂, each have a shift that is fitted to measured formation enthalpies.", "A label such as Fe1 counts that element's sites, in the structure's order.", "The formation energy is relative to Fe's fitted energy and O₂'s fitted energy.", "In our tests on oxides, the gap in r²SCAN with a U missed measured ones by 0.5 eV on average, and was about as often too wide as too narrow.", "r²SCAN+U can choose the wrong magnetic order, or give one to a crystal that really has none."], "caution": "Some of these results are doubtful; see the notes after them.", "structure": {"cell": {"a": 5.914, "b": 5.979, "c": 8.506}, "sites": [["Fe", "4a", 0, 0, 0], ["Fe", "4c", 0.25, 0.25, 0.25], ["Fe", "4e", 0, 0.25, 0.6309], ["O", "8h", 0, 0.0041, 0.2382], ["O", "8i", 0.2358, 0.25, 0.9982]], "relaxed_in": "r²SCAN+U (U = 2.5 eV on Fe)", "before_relaxation": {"source": "a calculated one from the Materials Project", "space_group": "Imma", "cell": {"a": 5.993, "b": 6.085, "c": 8.603}, "sites": [["Fe", "4a", 0, 0, 0], ["Fe", "4c", 0.25, 0.25, 0.25], ["Fe", "4e", 0, 0.25, 0.6316], ["O", "8h", 0, 0.0042, 0.2372], ["O", "8i", 0.2339, 0.25, 0.9979]]}}, "values": {"formation_energy_eV_per_atom": -1.65, "energy_above_hull_meV_per_atom": 0, "band_gap_eV": 0.46, "gap_is_direct": false, "least_direct_gap_eV": 0.58, "density_g_per_cm3": 5.11, "volume_Å3_per_atom": 10.74, "magnetic_order": "ferrimagnetic", "kind_of_order_is_decided_in_this_method": true, "net_moment_μB_per_formula_unit": 4.0, "dimensions_of_bonding": 3, "is_polar": false, "nearest_neighbours_Å": {"Fe–O": 1.88}, "neighbours": {"Fe1": "6 O (2 at 2.03 and 4 at 2.04 Å) [FeO₆ octahedron, angles 86 to 94°]", "Fe2": "6 O (4 at 2.09 and 2 at 2.14 Å) [FeO₆ octahedron, angles 86 to 94°]", "Fe3": "4 O (2 at 1.88 and 2 at 1.91 Å) [FeO₄ tetrahedron]", "O1": "4 Fe (1 at 1.88, 1 at 2.03 and 2 at 2.09 Å)", "O2": "4 Fe (1 at 1.91, 2 at 2.04 and 1 at 2.14 Å)"}, "shortest_distances_of_other_pairs_Å": {"Fe–Fe": 2.96}, "lowest_mixture_of_other_formulas": [{"formula": "Fe2O3", "space_group": "R-3c", "share_of_atoms": 0.714, "formation_energy_eV_per_atom": -1.703, "structure_is_from": "the Materials Project"}, {"formula": "FeO", "space_group": "C2/c", "share_of_atoms": 0.286, "formation_energy_eV_per_atom": -1.426, "structure_is_from": "the Materials Project"}], "energy_above_that_mixture_meV_per_atom": -26}, "measured": ["Measured at 293 K, in space group Fd-3m: a = 8.395 Å (Gatta et al., Physics and Chemistry of Minerals, 2007; COD 9010939). The relaxed volume is 1.7% larger. The relaxed crystal is less symmetric than the measured one: its cell's shape differs by strains of up to 0.9%, and its atoms are displaced by up to 0.07 Å.", "The measured enthalpy of formation is −1.66 eV per atom, at 298 K, for the crystal whose published structure has space group Fd-3m (quoted by Stevanović et al., Physical Review B, 2012).", "The measured magnetic order is ferrimagnetic, with the tetrahedral and octahedral sites' moments antiparallel, for the crystal whose published structure has space group Fd-3m (quoted by Mathon et al., arXiv:physics/0407014, 2004).", "The measured net moment is 4.07 μB per formula unit, on a bulk sample, for the crystal whose published structure has space group Fd-3m (quoted by Kuschel et al., arXiv:1611.04402, 2016).", "The measured Curie temperature is 858 K, for the crystal whose published structure has space group Fd-3m (quoted by Ziese, arXiv:cond-mat/0111263, 2001).", "The measured hardness is 6.13 GPa, a mean Vickers hardness, by microindentation, on a polished section of the mineral, for the crystal whose published structure has space group Fd-3m (Young, thesis, 1961).", "The measured pressure of the first change of structure is about 22 GPa, to an orthorhombic phase, for the crystal whose published structure has space group Fd-3m (quoted by Lin et al., Scientific Reports, 2014).", "The measured melting point is 1870 K, for the crystal whose published structure has space group Fd-3m (assessed by Kracek, U.S. Geological Survey Bulletin 1144-D, 1963).", "The measured heat capacity is 21.56 J/(K·mol of atoms), at 298 K, for the crystal whose published structure has space group Fd-3m (assessed by Robie and Hemingway, U.S. Geological Survey Bulletin 2131, 1995).", "The measured standard entropy is 20.91 J/(K·mol of atoms), at 298.15 K, from a thermochemical table, for the crystal whose published structure has space group Fd-3m (quoted by the CRC Handbook of Chemistry and Physics, 2000).", "The measured thermal conductivity of the lattice is about 6 W/(m K), at 300 K, on a single crystal, for the crystal whose published structure has space group Fd-3m (quoted by Park et al., Nanoscale Research Letters, 2014).", "The measured highest Raman-active phonon that isn't an LO mode is 670 cm⁻¹, at 150 K, by Raman scattering, on a single crystal, for the crystal whose published structure has space group Fd-3m (Gasparov et al., arXiv:0907.1424, 2009).", "A measured enthalpy of formation is usually for about 298 K, and from the elements in their standard states. It includes zero-point motion and the heat that the compound and its elements take up from 0 K, which a calculated formation energy leaves out.", "A real order can be non-collinear, or repeat over a longer distance than any of the few arrangements that are calculated.", "A measured moment includes the orbital part, which a calculation without spin–orbit coupling leaves out.", "Measured on Fe3O4 (Fd-3m): density 5.21 g/cm³.", "Measured on Fe3O4 (spinel, Fd-3m): density 5.24 g/cm³ (293 K).", "Measured on Fe3O4 (inverse spinel, Fd-3m): density 5.2 g/cm³.", "Measured on Fe3O4 (Fd-3m): formation enthalpy -1118.4 kJ/mol, or -1.6559 eV/atom.", "Measured on Fe3O4 (magnetite, Fd-3m): formation enthalpy -1118.4 kJ/mol (298.15 K).", "Measured on Fe3O4 (magnetite, α, Fd-3m): formation enthalpy -1118.4 kJ/mol (298 K).", "Measured on Fe3O4 (magnetite): saturation moment per atom 0.586 μB (extrapolated to 0 K).", "Measured on Fe3O4 (cubic, Fd-3m): saturation moment per atom 0.571 μB (low temperature).", "Measured on Fe3O4 (Fd-3m): volume 10.56 Å³/atom (diffraction).", "Measured on Fe3O4 (Fd-3m): volume 10.53 Å³/atom (8 K, diffraction).", "Measured on Fe3O4 (Fd-3m): volume 10.57 Å³/atom (diffraction)."], "notes_on_the_results": {"notes": ["Through their 6 O, Fe1 and Fe2 each share edges with 6 Fe, and corners with 6 Fe (Fe–O–Fe 123 to 126°). Through its 4 O, Fe3 shares corners with 12 Fe (Fe–O–Fe 123 to 126°).", "Another structure of this formula, one from the Materials Project in space group Fd-3m, lies 14 meV per atom above the crystal.", "Occupations of the d shells' natural orbitals, out of 1 for each spin, with U = 2.5 eV on Fe: Fe1, majority 1.00 × 3, 0.99 × 2 and minority 0.27 × 2, 0.12, 0.09, 0.08; Fe2, majority 1.00 × 2, 0.99, 0.98 × 2 and minority 0.94, 0.14, 0.11, 0.04 × 2; Fe3, majority 0.99 × 5 and minority 0.22, 0.21, 0.20, 0.14, 0.13.", "The electrons with a U may settle in several states, and this is the lowest that a search found in this cell.", "The band gap is indirect, from the zone-boundary point k = (0, 0, 1) to Γ. Both edges of the gap belong to the minority spin. The least direct gap within one spin lies at the zone-boundary point k = (0, 0, 1). Here k is in the reciprocal axes of the conventional cell."]}, "run_times": {"relaxation_and_ground_state": ["r²SCAN+U single point, 19 runs (14 atoms): from 9 s (4×4×4 k-mesh, spin-polarised) to 52 s (5×5×5 k-mesh, spin-polarised, light settings) on 4 vCPUs, summing to 9.6 min.", "r²SCAN+U single point, 7 runs (spin-polarised): from 9 s (28 atoms, 64 k-points, light settings) to 12 s (14 atoms, 360 k-points) on 16 vCPUs (AMD EPYC), summing to 70 s.", "r²SCAN+U search for the lowest filling of the orbitals, 2 runs (14 atoms, 16 k-points, spin-polarised, light settings): 6 to 47 s each on 4 vCPUs (AMD EPYC).", "r²SCAN+U relaxation, 4 runs (14 atoms, spin-polarised): from 8 s (245 k-points, 2 steps) to 13 s (5×5×5 k-mesh, 10 steps) on 16 vCPUs (AMD EPYC), summing to 40 s.", "r²SCAN+U single point with band energies, 2 runs (14 atoms, 245 k-points, spin-polarised): 7 s (bands at 16 k-points) and 11 s (bands at 155 k-points) on 16 vCPUs (AMD EPYC).", "Together these used 76 vCPU-minutes."]}}